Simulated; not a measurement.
{"material": "amorphous Ge₀.₇Ga₀.₃O₁.₈₅ on 4H-SiC", "family": "amorphous insulators on GaN and silicon carbide", "design": {"channel": "4H-SiC", "host": "Ge", "guest": "Ga", "share": 0.3, "nitrogen": 0}, "what": "one periodic stack of amorphous Ge₀.₇Ga₀.₃O₁.₈₅ and 4H-SiC(0001), with two interfaces", "formula": "Ga12C120Ge28H24O86Si120", "method": "Quenched from the melt with the learned potential PET-MAD, and partly relaxed in r²SCAN with the channel's inner planes held. The barriers use this stack's line-up, HSE06 edges for the channel, and dielectric-dependent PBE0 edges for the vibrating glass. The channel is two mirrored halves, whose backs are capped with hydrogen and face each other across a gap.", "check_against_measurements": {"summary": "Barriers for holes were compared with 18 photoemission values from three groups, mostly of simple oxides on GaN. A change of insulator within one group's values was 0.63 eV off, against 1.03 eV for predicting no change, but among the metal oxides alone it was hardly better than predicting no change. Barriers for electrons failed the same check (1.6 eV off, no better than no change), and oxynitrides, the interface's own dipole and the other properties are unchecked.", "properties": {"barrier for holes": {"bar": "missed, with an error in a change of 0.63 eV, where 0.5 was allowed and predicting no change gives 1.03", "least_change_taken_as_resolved": "0.65 eV"}}, "failed": {"barrier for electrons": "an error in a change of 1.63 eV, against a bar of 0.50 and 1.60 for predicting no change"}}, "known_limit": "Against 12 measured cases on GaN and SiC, ten of this method's conduction edges were within about 0.8 eV, as often high as low. MgO's was about 3 eV too low, and that of an oxide of Al and Ti 1.5 eV too high. So a change in the barrier for electrons between insulators was no better than predicting none.", "caveats": ["By our own rule, a cell is partly crystallised if its cations' strongest Bragg peak is over half a perfect crystal's. Glassy ones have 0.15 to 0.4 of it, and some lie between.", "The hybrid's gaps of these glasses can miss those of real films by about 2 eV either way. Silica's is 9.9 eV against a measured 8.9 (Afanas'ev and Stesmans, 2000), and MgO's barriers on GaN are 2.3 eV for holes and 0.1 for electrons, against a measured 1.2 and 2.8 (Supardan and colleagues, 2019)."], "quench_ps": 14.1, "partly_crystallised": false, "strongest_bragg_peak_of_the_cations": 0.215, "barriers_ev": {"electrons": -0.796, "holes": 3.792}, "r2scan_gap_at_one_k_point_ev": 0.393, "largest_force_left_ev_angstrom": 0.1, "structure_from_learned_potential": {"lattice_angstrom": [[9.228, 5.328, 0.0], [-9.228, 5.328, 0.0], [0.0, 0.0, 47.46]], "sites_fractional": [["Si", 0.999, 0.4992, 0.5759], ["Si", 0.1602, 0.8318, 0.58], ["Si", 0.9969, 0.0016, 0.5766], ["Si", 0.1638, 0.3345, 0.5751], ["Si", 0.3356, 0.667, 0.5782], ["Si", 0.3309, 0.1728, 0.5762], ["Si", 0.4983, 0.5041, 0.5776], ["Si", 0.6693, 0.8362, 0.5776], ["Si", 0.5005, 0.0053, 0.5791], ["Si", 0.6684, 0.3411, 0.5777], ["Si", 0.8332, 0.6697, 0.5772], ["Si", 0.8324, 0.1681, 0.5755], ["C", 0.1683, 0.6689, 0.5654], ["C", 0.3307, 0.0011, 0.5662], ["C", 0.1631, 0.1672, 0.5631], ["C", 0.3323, 0.5015, 0.5636], ["C", 0.5009, 0.8371, 0.5656], ["C", 0.5006, 0.3378, 0.5642], ["C", 0.6656, 0.6687, 0.5641], ["C", 0.8315, 0.0012, 0.5632], ["C", 0.6651, 0.1705, 0.5647], ["C", 0.8343, 0.5033, 0.5637], ["C", 0.9997, 0.8361, 0.564], ["C", 0.9979, 0.3337, 0.5621], ["Si", 0.1672, 0.6674, 0.525], ["Si", 0.3325, 0.9995, 0.5253], ["Si", 0.1658, 0.1663, 0.5239], ["Si", 0.3334, 0.5006, 0.5242], ["Si", 0.5001, 0.8341, 0.5251], ["Si", 0.5004, 0.3345, 0.5245], ["Si", 0.6664, 0.667, 0.5246], ["Si", 0.8328, 0.9997, 0.524], ["Si", 0.6659, 0.1672, 0.5247], ["Si", 0.8333, 0.5005, 0.5243], ["Si", 0.0003, 0.8338, 0.5246], ["Si", 0.9996, 0.3334, 0.5234], ["C", 0.1667, 0.5, 0.5112], ["C", 0.3333, 0.8333, 0.5112], ["C", 0.1667, 1.0, 0.5112], ["C", 0.3333, 0.3333, 0.5112], ["C", 0.5, 0.6667, 0.5112], ["C", 0.5, 0.1667, 0.5112], ["C", 0.6667, 0.5, 0.5112], ["C", 0.8333, 0.8333, 0.5112], ["C", 0.6667, 1.0, 0.5112], ["C", 0.8333, 0.3333, 0.5112], ["C", 0.0, 0.6667, 0.5112], ["C", 0.0, 0.1667, 0.5112], ["Si", 0.1667, 0.5, 0.4713], ["Si", 0.3333, 0.8333, 0.4713], ["Si", 0.1667, 1.0, 0.4713], ["Si", 0.3333, 0.3333, 0.4713], ["Si", 0.5, 0.6667, 0.4713], ["Si", 0.5, 0.1667, 0.4713], ["Si", 0.6667, 0.5, 0.4713], ["Si", 0.8333, 0.8333, 0.4713], ["Si", 0.6667, 1.0, 0.4713], ["Si", 0.8333, 0.3333, 0.4713], ["Si", 0.0, 0.6667, 0.4713], ["Si", 0.0, 0.1667, 0.4713], ["C", 0.1667, 0.6667, 0.458], ["C", 0.3333, 0.0, 0.458], ["C", 0.1667, 0.1667, 0.458], ["C", 0.3333, 0.5, 0.458], ["C", 0.5, 0.8333, 0.458], ["C", 0.5, 0.3333, 0.458], ["C", 0.6667, 0.6667, 0.458], ["C", 0.8333, 0.0, 0.458], ["C", 0.6667, 0.1667, 0.458], ["C", 0.8333, 0.5, 0.458], ["C", 0.0, 0.8333, 0.458], ["C", 0.0, 0.3333, 0.458], ["Si", 0.1667, 0.6667, 0.4183], ["Si", 0.3333, 0.0, 0.4183], ["Si", 0.1667, 0.1667, 0.4183], ["Si", 0.3333, 0.5, 0.4183], ["Si", 0.5, 0.8333, 0.4183], ["Si", 0.5, 0.3333, 0.4183], ["Si", 0.6667, 0.6667, 0.4183], ["Si", 0.8333, 0.0, 0.4183], ["Si", 0.6667, 0.1667, 0.4183], ["Si", 0.8333, 0.5, 0.4183], ["Si", 0.0, 0.8333, 0.4183], ["Si", 0.0, 0.3333, 0.4183], ["C", 1.0, 0.5, 0.4051], ["C", 0.1667, 0.8333, 0.4051], ["C", 0.0, 0.0, 0.4051], ["C", 0.1667, 0.3333, 0.4051], ["C", 0.3333, 0.6667, 0.4051], ["C", 0.3333, 0.1667, 0.4051], ["C", 0.5, 0.5, 0.4051], ["C", 0.6667, 0.8333, 0.4051], ["C", 0.5, 1.0, 0.4051], ["C", 0.6667, 0.3333, 0.4051], ["C", 0.8333, 0.6667, 0.4051], ["C", 0.8333, 0.1667, 0.4051], ["Si", 1.0, 0.5, 0.3652], ["Si", 0.1667, 0.8333, 0.3652], ["Si", 0.0, 0.0, 0.3652], ["Si", 0.1667, 0.3333, 0.3652], ["Si", 0.3333, 0.6667, 0.3652], ["Si", 0.3333, 0.1667, 0.3652], ["Si", 0.5, 0.5, 0.3652], ["Si", 0.6667, 0.8333, 0.3652], ["Si", 0.5, 1.0, 0.3652], ["Si", 0.6667, 0.3333, 0.3652], ["Si", 0.8333, 0.6667, 0.3652], ["Si", 0.8333, 0.1667, 0.3652], ["C", 0.1667, 0.6667, 0.3519], ["C", 0.3333, 0.0, 0.3519], ["C", 0.1667, 0.1667, 0.3519], ["C", 0.3333, 0.5, 0.3519], ["C", 0.5, 0.8333, 0.3519], ["C", 0.5, 0.3333, 0.3519], ["C", 0.6667, 0.6667, 0.3519], ["C", 0.8333, 0.0, 0.3519], ["C", 0.6667, 0.1667, 0.3519], ["C", 0.8333, 0.5, 0.3519], ["C", 0.0, 0.8333, 0.3519], ["C", 0.0, 0.3333, 0.3519], ["H", 0.1667, 0.6667, 0.3294], ["H", 0.3333, 0.0, 0.3294], ["H", 0.1667, 0.1667, 0.3294], ["H", 0.3333, 0.5, 0.3294], ["H", 0.5, 0.8333, 0.3294], ["H", 0.5, 0.3333, 0.3294], ["H", 0.6667, 0.6667, 0.3294], ["H", 0.8333, 0.0, 0.3294], ["H", 0.6667, 0.1667, 0.3294], ["H", 0.8333, 0.5, 0.3294], ["H", 0.0, 0.8333, 0.3294], ["H", 0.0, 0.3333, 0.3294], ["Si", 0.0057, 0.5042, 0.0001], ["Si", 0.1654, 0.8352, 0.999], ["Si", 0.0029, 0.0044, 0.9993], ["Si", 0.1685, 0.3365, 0.0001], ["Si", 0.3357, 0.672, 0.0004], ["Si", 0.3347, 0.1729, 0.9996], ["Si", 0.5022, 0.5069, 0.9995], ["Si", 0.6656, 0.8414, 0.9984], ["Si", 0.5011, 0.0028, 0.9996], ["Si", 0.6695, 0.3379, 0.0001], ["Si", 0.8371, 0.6705, 0.9998], ["Si", 0.8374, 0.1751, 0.9991], ["C", 0.1688, 0.6722, 0.0133], ["C", 0.3329, 0.003, 0.0119], ["C", 0.1682, 0.1695, 0.0135], ["C", 0.3358, 0.5045, 0.0132], ["C", 0.5014, 0.8376, 0.0138], ["C", 0.5021, 0.3389, 0.0129], ["C", 0.67, 0.6736, 0.0119], ["C", 0.835, 0.0047, 0.012], ["C", 0.6674, 0.1699, 0.0129], ["C", 0.8368, 0.5039, 0.013], ["C", 0.0018, 0.8369, 0.0131], ["C", 0.0027, 0.338, 0.014], ["Si", 0.1669, 0.6677, 0.053], ["Si", 0.3329, 0.0002, 0.0524], ["Si", 0.1667, 0.1669, 0.0529], ["Si", 0.3337, 0.5007, 0.0528], ["Si", 0.5006, 0.8341, 0.053], ["Si", 0.5001, 0.3342, 0.0528], ["Si", 0.6672, 0.6682, 0.0524], ["Si", 0.8335, 0.0008, 0.0523], ["Si", 0.6669, 0.1671, 0.0527], ["Si", 0.8341, 0.5005, 0.0528], ["Si", 0.0005, 0.8339, 0.0528], ["Si", 0.0003, 0.334, 0.0531], ["C", 0.1667, 0.5, 0.0662], ["C", 0.3333, 0.8333, 0.0662], ["C", 0.1667, 1.0, 0.0662], ["C", 0.3333, 0.3333, 0.0662], ["C", 0.5, 0.6667, 0.0662], ["C", 0.5, 0.1667, 0.0662], ["C", 0.6667, 0.5, 0.0662], ["C", 0.8333, 0.8333, 0.0662], ["C", 0.6667, 1.0, 0.0662], ["C", 0.8333, 0.3333, 0.0662], ["C", 0.0, 0.6667, 0.0662], ["C", 0.0, 0.1667, 0.0662], ["Si", 0.1667, 0.5, 0.1061], ["Si", 0.3333, 0.8333, 0.1061], ["Si", 0.1667, 1.0, 0.1061], ["Si", 0.3333, 0.3333, 0.1061], ["Si", 0.5, 0.6667, 0.1061], ["Si", 0.5, 0.1667, 0.1061], ["Si", 0.6667, 0.5, 0.1061], ["Si", 0.8333, 0.8333, 0.1061], ["Si", 0.6667, 1.0, 0.1061], ["Si", 0.8333, 0.3333, 0.1061], ["Si", 0.0, 0.6667, 0.1061], ["Si", 0.0, 0.1667, 0.1061], ["C", 0.1667, 0.6667, 0.1194], ["C", 0.3333, 0.0, 0.1194], ["C", 0.1667, 0.1667, 0.1194], ["C", 0.3333, 0.5, 0.1194], ["C", 0.5, 0.8333, 0.1194], ["C", 0.5, 0.3333, 0.1194], ["C", 0.6667, 0.6667, 0.1194], ["C", 0.8333, 0.0, 0.1194], ["C", 0.6667, 0.1667, 0.1194], ["C", 0.8333, 0.5, 0.1194], ["C", 0.0, 0.8333, 0.1194], ["C", 0.0, 0.3333, 0.1194], ["Si", 0.1667, 0.6667, 0.1592], ["Si", 0.3333, 0.0, 0.1592], ["Si", 0.1667, 0.1667, 0.1592], ["Si", 0.3333, 0.5, 0.1592], ["Si", 0.5, 0.8333, 0.1592], ["Si", 0.5, 0.3333, 0.1592], ["Si", 0.6667, 0.6667, 0.1592], ["Si", 0.8333, 0.0, 0.1592], ["Si", 0.6667, 0.1667, 0.1592], ["Si", 0.8333, 0.5, 0.1592], ["Si", 0.0, 0.8333, 0.1592], ["Si", 0.0, 0.3333, 0.1592], ["C", 1.0, 0.5, 0.1723], ["C", 0.1667, 0.8333, 0.1723], ["C", 0.0, 0.0, 0.1723], ["C", 0.1667, 0.3333, 0.1723], ["C", 0.3333, 0.6667, 0.1723], ["C", 0.3333, 0.1667, 0.1723], ["C", 0.5, 0.5, 0.1723], ["C", 0.6667, 0.8333, 0.1723], ["C", 0.5, 1.0, 0.1723], ["C", 0.6667, 0.3333, 0.1723], ["C", 0.8333, 0.6667, 0.1723], ["C", 0.8333, 0.1667, 0.1723], ["Si", 1.0, 0.5, 0.2122], ["Si", 0.1667, 0.8333, 0.2122], ["Si", 0.0, 0.0, 0.2122], ["Si", 0.1667, 0.3333, 0.2122], ["Si", 0.3333, 0.6667, 0.2122], ["Si", 0.3333, 0.1667, 0.2122], ["Si", 0.5, 0.5, 0.2122], ["Si", 0.6667, 0.8333, 0.2122], ["Si", 0.5, 1.0, 0.2122], ["Si", 0.6667, 0.3333, 0.2122], ["Si", 0.8333, 0.6667, 0.2122], ["Si", 0.8333, 0.1667, 0.2122], ["C", 0.1667, 0.6667, 0.2255], ["C", 0.3333, 0.0, 0.2255], ["C", 0.1667, 0.1667, 0.2255], ["C", 0.3333, 0.5, 0.2255], ["C", 0.5, 0.8333, 0.2255], ["C", 0.5, 0.3333, 0.2255], ["C", 0.6667, 0.6667, 0.2255], ["C", 0.8333, 0.0, 0.2255], ["C", 0.6667, 0.1667, 0.2255], ["C", 0.8333, 0.5, 0.2255], ["C", 0.0, 0.8333, 0.2255], ["C", 0.0, 0.3333, 0.2255], ["H", 0.1667, 0.6667, 0.248], ["H", 0.3333, 0.0, 0.248], ["H", 0.1667, 0.1667, 0.248], ["H", 0.3333, 0.5, 0.248], ["H", 0.5, 0.8333, 0.248], ["H", 0.5, 0.3333, 0.248], ["H", 0.6667, 0.6667, 0.248], ["H", 0.8333, 0.0, 0.248], ["H", 0.6667, 0.1667, 0.248], ["H", 0.8333, 0.5, 0.248], ["H", 0.0, 0.8333, 0.248], ["H", 0.0, 0.3333, 0.248], ["O", 0.0445, 0.675, 0.9184], ["Ge", 0.3507, 0.2122, 0.9297], ["Ge", 0.7367, 0.4058, 0.6464], ["O", 0.8061, 0.9949, 0.664], ["Ga", 0.0112, 0.3362, 0.9474], ["O", 0.5093, 0.2217, 0.9184], ["O", 0.1694, 0.8825, 0.7511], ["O", 0.5905, 0.1183, 0.7167], ["O", 0.4868, 0.9284, 0.67], ["O", 0.9919, 0.4772, 0.6102], ["O", 0.2582, 0.196, 0.751], ["O", 0.2799, 0.7233, 0.7781], ["O", 0.5041, 0.5118, 0.9652], ["Ga", 0.4438, 0.7589, 0.8884], ["Ga", 0.2651, 0.2755, 0.8348], ["O", 0.3165, 0.3913, 0.6546], ["Ge", 0.9945, 0.3259, 0.6251], ["O", 0.8275, 0.3865, 0.9146], ["Ge", 0.5651, 0.2478, 0.8406], ["Ge", 0.5694, 0.5359, 0.6854], ["O", 0.389, 0.2131, 0.8448], ["Ge", 0.5318, 0.5568, 0.9298], ["O", 0.3357, 0.1796, 0.9655], ["O", 0.6832, 0.8428, 0.6123], ["O", 0.2764, 0.6039, 0.6649], ["O", 0.4028, 0.1312, 0.6561], ["O", 0.542, 0.7097, 0.916], ["Ge", 0.6717, 0.3676, 0.9306], ["O", 0.5625, 0.11, 0.818], ["O", 0.8973, 0.8212, 0.6578], ["Ga", 0.8422, 0.8927, 0.6913], ["Ga", 0.193, 0.3607, 0.9032], ["Ga", 0.556, 0.9441, 0.7089], ["O", 0.8456, 0.6686, 0.9651], ["O", 0.5797, 0.3365, 0.7404], ["O", 0.8475, 0.1938, 0.9654], ["O", 0.5078, 0.0131, 0.6136], ["O", 0.327, 0.0961, 0.7082], ["O", 0.5475, 0.6573, 0.6634], ["Ge", 0.9858, 0.3067, 0.8575], ["Ge", 0.4562, 0.7547, 0.7799], ["Ga", 0.9805, 0.7225, 0.6377], ["O", 0.9341, 0.8592, 0.9171], ["O", 0.3484, 0.6109, 0.8641], ["O", 0.1593, 0.8338, 0.6734], ["Ge", 0.315, 0.2257, 0.6444], ["Ge", 0.4558, 0.6019, 0.8375], ["Ga", 0.2936, 0.7739, 0.6777], ["O", 0.8451, 0.1401, 0.8686], ["O", 0.7062, 0.6692, 0.7083], ["O", 0.8443, 0.1733, 0.6102], ["O", 0.3534, 0.811, 0.7165], ["O", 0.4254, 0.416, 0.7075], ["O", 0.1089, 0.1577, 0.8129], ["O", 0.3715, 0.8126, 0.9195], ["O", 0.4978, 0.9984, 0.9653], ["Ge", 0.539, 0.8945, 0.942], ["Ge", 0.9987, 0.2147, 0.7978], ["O", 0.0875, 0.5916, 0.7341], ["O", 0.016, 0.2129, 0.918], ["Ge", 0.1789, 0.9984, 0.686], ["O", 0.8338, 0.6731, 0.6109], ["O", 0.8592, 0.7556, 0.8214], ["O", 0.1414, 0.8172, 0.614], ["O", 0.5275, 0.7452, 0.8118], ["Ge", 0.666, 0.0819, 0.7937], ["O", 0.003, 0.3187, 0.6604], ["Ge", 0.0326, 0.4041, 0.7369], ["Ge", 0.6491, 0.734, 0.7386], ["Ge", 0.4035, 0.2637, 0.7269], ["Ga", 0.8482, 0.8684, 0.7945], ["O", 0.6752, 0.3456, 0.9662], ["O", 0.703, 0.2303, 0.6564], ["O", 0.0105, 0.9904, 0.9653], ["O", 0.3727, 0.39, 0.9166], ["O", 0.1511, 0.336, 0.6096], ["O", 0.9803, 0.9951, 0.7685], ["Ge", 0.4097, 0.5772, 0.6369], ["Ge", 0.8381, 0.9179, 0.6343], ["O", 0.0157, 0.474, 0.8696], ["O", 0.6056, 0.613, 0.8551], ["O", 0.3204, 0.1963, 0.6095], ["O", 0.1634, 0.3317, 0.9664], ["O", 0.9699, 0.3252, 0.8212], ["O", 0.3417, 0.6867, 0.9663], ["Ge", 0.6939, 0.2592, 0.7389], ["O", 0.026, 0.5091, 0.9655], ["O", 0.8613, 0.3527, 0.7223], ["O", 0.9877, 0.0047, 0.6112], ["O", 0.6659, 0.3539, 0.6119], ["O", 0.0304, 0.9626, 0.7107], ["O", 0.6996, 0.8971, 0.7179], ["O", 0.3494, 0.6637, 0.6129], ["O", 0.7371, 0.7334, 0.7679], ["Ge", 0.7552, 0.6026, 0.8425], ["O", 0.1527, 0.1101, 0.6625], ["O", 0.0446, 0.3141, 0.7666], ["O", 0.5991, 0.4213, 0.6643], ["O", 0.5516, 0.912, 0.8655], ["O", 0.6859, 0.4257, 0.8278], ["O", 0.1491, 0.8181, 0.9632], ["O", 0.4906, 0.5115, 0.6118], ["Ga", 0.0174, 0.0487, 0.9281], ["O", 0.6506, 0.8504, 0.964], ["Ge", 0.9877, 0.7787, 0.9422], ["Ge", 0.9345, 0.5385, 0.8927], ["Ga", 0.173, 0.4136, 0.6785], ["O", 0.6627, 0.0285, 0.9177], ["O", 0.8649, 0.6208, 0.8714], ["Ge", 0.6678, 0.0749, 0.8819], ["O", 0.1504, 0.4893, 0.9203], ["O", 0.8157, 0.0473, 0.7999], ["O", 0.4683, 0.6651, 0.7488], ["O", 0.9016, 0.5476, 0.6564], ["O", 0.6389, 0.2189, 0.8713], ["O", 0.6701, 0.5247, 0.9191], ["O", 0.3574, 0.4501, 0.817], ["Ga", 0.1986, 0.6602, 0.9404], ["Ge", 0.2247, 0.7565, 0.7457], ["O", 0.744, 0.2364, 0.7726], ["Ge", 0.1176, 0.0133, 0.7476], ["Ge", 0.5343, 0.083, 0.6477], ["O", 0.1419, 0.3705, 0.7146], ["O", 0.1978, 0.1041, 0.9115], ["O", 0.5626, 0.9392, 0.7699], ["O", 0.1537, 0.3078, 0.8651]]}, "structure_after_r2scan": {"lattice_angstrom": [[9.228, 5.328, 0.0], [-9.228, 5.328, 0.0], [0.0, 0.0, 47.46]], "sites_fractional": [["Si", 0.998, 0.4965, 0.5764], ["Si", 0.1571, 0.8252, 0.5805], ["Si", 0.997, 0.9982, 0.577], ["Si", 0.1643, 0.3325, 0.5755], ["Si", 0.3353, 0.6632, 0.5787], ["Si", 0.3318, 0.1685, 0.5773], ["Si", 0.4971, 0.4994, 0.5776], ["Si", 0.6684, 0.8322, 0.5778], ["Si", 0.4992, 0.9983, 0.5786], ["Si", 0.6658, 0.3335, 0.5768], ["Si", 0.8304, 0.6652, 0.577], ["Si", 0.8311, 0.1642, 0.5756], ["C", 0.1676, 0.665, 0.5657], ["C", 0.3292, 0.9966, 0.5669], ["C", 0.1643, 0.1649, 0.5642], ["C", 0.3318, 0.4984, 0.5638], ["C", 0.5, 0.8322, 0.5655], ["C", 0.4992, 0.3335, 0.5643], ["C", 0.6639, 0.6648, 0.5642], ["C", 0.8314, 0.9981, 0.5636], ["C", 0.6636, 0.1648, 0.5644], ["C", 0.8328, 0.4992, 0.564], ["C", 0.9983, 0.8322, 0.5643], ["C", 0.9975, 0.3312, 0.5627], ["Si", 0.1672, 0.6667, 0.5251], ["Si", 0.332, 0.9988, 0.5254], ["Si", 0.1661, 0.166, 0.5242], ["Si", 0.3332, 0.5001, 0.5242], ["Si", 0.5, 0.833, 0.5249], ["Si", 0.4999, 0.3337, 0.5244], ["Si", 0.666, 0.6664, 0.5245], ["Si", 0.8328, 0.9992, 0.5241], ["Si", 0.6657, 0.166, 0.5244], ["Si", 0.8332, 0.4999, 0.5243], ["Si", 0.0001, 0.8332, 0.5246], ["Si", 0.9996, 0.3331, 0.5236], ["C", 0.1667, 0.5, 0.5112], ["C", 0.3333, 0.8333, 0.5112], ["C", 0.1667, 1.0, 0.5112], ["C", 0.3333, 0.3333, 0.5112], ["C", 0.5, 0.6667, 0.5112], ["C", 0.5, 0.1667, 0.5112], ["C", 0.6667, 0.5, 0.5112], ["C", 0.8333, 0.8333, 0.5112], ["C", 0.6667, 1.0, 0.5112], ["C", 0.8333, 0.3333, 0.5112], ["C", 0.0, 0.6667, 0.5112], ["C", 0.0, 0.1667, 0.5112], ["Si", 0.1667, 0.5, 0.4713], ["Si", 0.3333, 0.8333, 0.4713], ["Si", 0.1667, 1.0, 0.4713], ["Si", 0.3333, 0.3333, 0.4713], ["Si", 0.5, 0.6667, 0.4713], ["Si", 0.5, 0.1667, 0.4713], ["Si", 0.6667, 0.5, 0.4713], ["Si", 0.8333, 0.8333, 0.4713], ["Si", 0.6667, 1.0, 0.4713], ["Si", 0.8333, 0.3333, 0.4713], ["Si", 0.0, 0.6667, 0.4713], ["Si", 0.0, 0.1667, 0.4713], ["C", 0.1667, 0.6667, 0.458], ["C", 0.3333, 0.0, 0.458], ["C", 0.1667, 0.1667, 0.458], ["C", 0.3333, 0.5, 0.458], ["C", 0.5, 0.8333, 0.458], ["C", 0.5, 0.3333, 0.458], ["C", 0.6667, 0.6667, 0.458], ["C", 0.8333, 0.0, 0.458], ["C", 0.6667, 0.1667, 0.458], ["C", 0.8333, 0.5, 0.458], ["C", 0.0, 0.8333, 0.458], ["C", 0.0, 0.3333, 0.458], ["Si", 0.1667, 0.6667, 0.4183], ["Si", 0.3333, 0.0, 0.4183], ["Si", 0.1667, 0.1667, 0.4183], ["Si", 0.3333, 0.5, 0.4183], ["Si", 0.5, 0.8333, 0.4183], ["Si", 0.5, 0.3333, 0.4183], ["Si", 0.6667, 0.6667, 0.4183], ["Si", 0.8333, 0.0, 0.4183], ["Si", 0.6667, 0.1667, 0.4183], ["Si", 0.8333, 0.5, 0.4183], ["Si", 0.0, 0.8333, 0.4183], ["Si", 0.0, 0.3333, 0.4183], ["C", 1.0, 0.5, 0.4051], ["C", 0.1667, 0.8333, 0.4051], ["C", 0.0, 0.0, 0.4051], ["C", 0.1667, 0.3333, 0.4051], ["C", 0.3333, 0.6667, 0.4051], ["C", 0.3333, 0.1667, 0.4051], ["C", 0.5, 0.5, 0.4051], ["C", 0.6667, 0.8333, 0.4051], ["C", 0.5, 1.0, 0.4051], ["C", 0.6667, 0.3333, 0.4051], ["C", 0.8333, 0.6667, 0.4051], ["C", 0.8333, 0.1667, 0.4051], ["Si", 1.0, 0.5, 0.3652], ["Si", 0.1667, 0.8333, 0.3652], ["Si", 0.0, 0.0, 0.3652], ["Si", 0.1667, 0.3333, 0.3652], ["Si", 0.3333, 0.6667, 0.3652], ["Si", 0.3333, 0.1667, 0.3652], ["Si", 0.5, 0.5, 0.3652], ["Si", 0.6667, 0.8333, 0.3652], ["Si", 0.5, 1.0, 0.3652], ["Si", 0.6667, 0.3333, 0.3652], ["Si", 0.8333, 0.6667, 0.3652], ["Si", 0.8333, 0.1667, 0.3652], ["C", 0.1667, 0.6667, 0.3519], ["C", 0.3333, 0.0, 0.3519], ["C", 0.1667, 0.1667, 0.3519], ["C", 0.3333, 0.5, 0.3519], ["C", 0.5, 0.8333, 0.3519], ["C", 0.5, 0.3333, 0.3519], ["C", 0.6667, 0.6667, 0.3519], ["C", 0.8333, 0.0, 0.3519], ["C", 0.6667, 0.1667, 0.3519], ["C", 0.8333, 0.5, 0.3519], ["C", 0.0, 0.8333, 0.3519], ["C", 0.0, 0.3333, 0.3519], ["H", 0.1667, 0.6667, 0.3294], ["H", 0.3333, 0.0, 0.3294], ["H", 0.1667, 0.1667, 0.3294], ["H", 0.3333, 0.5, 0.3294], ["H", 0.5, 0.8333, 0.3294], ["H", 0.5, 0.3333, 0.3294], ["H", 0.6667, 0.6667, 0.3294], ["H", 0.8333, 0.0, 0.3294], ["H", 0.6667, 0.1667, 0.3294], ["H", 0.8333, 0.5, 0.3294], ["H", 0.0, 0.8333, 0.3294], ["H", 0.0, 0.3333, 0.3294], ["Si", 0.0052, 0.5003, 0.0002], ["Si", 0.164, 0.8317, 0.9991], ["Si", 0.0017, 0.0013, 0.9995], ["Si", 0.1681, 0.3335, 0.0003], ["Si", 0.3362, 0.6696, 0.0009], ["Si", 0.3342, 0.1696, 0.0001], ["Si", 0.5018, 0.5029, 1.0], ["Si", 0.6649, 0.8372, 0.999], ["Si", 0.5, 0.9996, 0.9999], ["Si", 0.6684, 0.3338, 0.0006], ["Si", 0.8357, 0.6667, 0.0], ["Si", 0.836, 0.171, 0.9995], ["C", 0.1684, 0.6691, 0.0132], ["C", 0.332, 0.9999, 0.0119], ["C", 0.1679, 0.1669, 0.0134], ["C", 0.3354, 0.5018, 0.0131], ["C", 0.5009, 0.8351, 0.014], ["C", 0.5017, 0.3356, 0.013], ["C", 0.6692, 0.6701, 0.012], ["C", 0.8342, 0.0016, 0.0122], ["C", 0.6664, 0.1665, 0.013], ["C", 0.8363, 0.5006, 0.0129], ["C", 0.0007, 0.8338, 0.013], ["C", 0.002, 0.3347, 0.014], ["Si", 0.1668, 0.6672, 0.053], ["Si", 0.3325, 0.9995, 0.0525], ["Si", 0.1666, 0.1665, 0.0529], ["Si", 0.3336, 0.5002, 0.0529], ["Si", 0.5005, 0.8338, 0.0532], ["Si", 0.5, 0.3337, 0.0529], ["Si", 0.6672, 0.6676, 0.0525], ["Si", 0.8334, 0.0002, 0.0524], ["Si", 0.6666, 0.1663, 0.0528], ["Si", 0.8341, 0.4999, 0.0529], ["Si", 0.0003, 0.8334, 0.0528], ["Si", 0.0001, 0.3334, 0.0531], ["C", 0.1667, 0.5, 0.0662], ["C", 0.3333, 0.8333, 0.0662], ["C", 0.1667, 1.0, 0.0662], ["C", 0.3333, 0.3333, 0.0662], ["C", 0.5, 0.6667, 0.0662], ["C", 0.5, 0.1667, 0.0662], ["C", 0.6667, 0.5, 0.0662], ["C", 0.8333, 0.8333, 0.0662], ["C", 0.6667, 1.0, 0.0662], ["C", 0.8333, 0.3333, 0.0662], ["C", 0.0, 0.6667, 0.0662], ["C", 0.0, 0.1667, 0.0662], ["Si", 0.1667, 0.5, 0.1061], ["Si", 0.3333, 0.8333, 0.1061], ["Si", 0.1667, 1.0, 0.1061], ["Si", 0.3333, 0.3333, 0.1061], ["Si", 0.5, 0.6667, 0.1061], ["Si", 0.5, 0.1667, 0.1061], ["Si", 0.6667, 0.5, 0.1061], ["Si", 0.8333, 0.8333, 0.1061], ["Si", 0.6667, 1.0, 0.1061], ["Si", 0.8333, 0.3333, 0.1061], ["Si", 0.0, 0.6667, 0.1061], ["Si", 0.0, 0.1667, 0.1061], ["C", 0.1667, 0.6667, 0.1194], ["C", 0.3333, 0.0, 0.1194], ["C", 0.1667, 0.1667, 0.1194], ["C", 0.3333, 0.5, 0.1194], ["C", 0.5, 0.8333, 0.1194], ["C", 0.5, 0.3333, 0.1194], ["C", 0.6667, 0.6667, 0.1194], ["C", 0.8333, 0.0, 0.1194], ["C", 0.6667, 0.1667, 0.1194], ["C", 0.8333, 0.5, 0.1194], ["C", 0.0, 0.8333, 0.1194], ["C", 0.0, 0.3333, 0.1194], ["Si", 0.1667, 0.6667, 0.1592], ["Si", 0.3333, 0.0, 0.1592], ["Si", 0.1667, 0.1667, 0.1592], ["Si", 0.3333, 0.5, 0.1592], ["Si", 0.5, 0.8333, 0.1592], ["Si", 0.5, 0.3333, 0.1592], ["Si", 0.6667, 0.6667, 0.1592], ["Si", 0.8333, 0.0, 0.1592], ["Si", 0.6667, 0.1667, 0.1592], ["Si", 0.8333, 0.5, 0.1592], ["Si", 0.0, 0.8333, 0.1592], ["Si", 0.0, 0.3333, 0.1592], ["C", 1.0, 0.5, 0.1723], ["C", 0.1667, 0.8333, 0.1723], ["C", 0.0, 0.0, 0.1723], ["C", 0.1667, 0.3333, 0.1723], ["C", 0.3333, 0.6667, 0.1723], ["C", 0.3333, 0.1667, 0.1723], ["C", 0.5, 0.5, 0.1723], ["C", 0.6667, 0.8333, 0.1723], ["C", 0.5, 1.0, 0.1723], ["C", 0.6667, 0.3333, 0.1723], ["C", 0.8333, 0.6667, 0.1723], ["C", 0.8333, 0.1667, 0.1723], ["Si", 1.0, 0.5, 0.2122], ["Si", 0.1667, 0.8333, 0.2122], ["Si", 0.0, 0.0, 0.2122], ["Si", 0.1667, 0.3333, 0.2122], ["Si", 0.3333, 0.6667, 0.2122], ["Si", 0.3333, 0.1667, 0.2122], ["Si", 0.5, 0.5, 0.2122], ["Si", 0.6667, 0.8333, 0.2122], ["Si", 0.5, 1.0, 0.2122], ["Si", 0.6667, 0.3333, 0.2122], ["Si", 0.8333, 0.6667, 0.2122], ["Si", 0.8333, 0.1667, 0.2122], ["C", 0.1667, 0.6667, 0.2255], ["C", 0.3333, 0.0, 0.2255], ["C", 0.1667, 0.1667, 0.2255], ["C", 0.3333, 0.5, 0.2255], ["C", 0.5, 0.8333, 0.2255], ["C", 0.5, 0.3333, 0.2255], ["C", 0.6667, 0.6667, 0.2255], ["C", 0.8333, 0.0, 0.2255], ["C", 0.6667, 0.1667, 0.2255], ["C", 0.8333, 0.5, 0.2255], ["C", 0.0, 0.8333, 0.2255], ["C", 0.0, 0.3333, 0.2255], ["H", 0.1667, 0.6667, 0.248], ["H", 0.3333, 0.0, 0.248], ["H", 0.1667, 0.1667, 0.248], ["H", 0.3333, 0.5, 0.248], ["H", 0.5, 0.8333, 0.248], ["H", 0.5, 0.3333, 0.248], ["H", 0.6667, 0.6667, 0.248], ["H", 0.8333, 0.0, 0.248], ["H", 0.6667, 0.1667, 0.248], ["H", 0.8333, 0.5, 0.248], ["H", 0.0, 0.8333, 0.248], ["H", 0.0, 0.3333, 0.248], ["O", 0.0388, 0.6562, 0.9183], ["Ge", 0.3481, 0.1958, 0.93], ["Ge", 0.7091, 0.3672, 0.646], ["O", 0.8132, 0.9832, 0.664], ["Ga", 0.0085, 0.3255, 0.9477], ["O", 0.5061, 0.203, 0.9184], ["O", 0.1544, 0.8232, 0.7511], ["O", 0.5879, 0.0525, 0.7184], ["O", 0.4791, 0.883, 0.6692], ["O", 0.9896, 0.4769, 0.6114], ["O", 0.2599, 0.1397, 0.7523], ["O", 0.2806, 0.6768, 0.7773], ["O", 0.5033, 0.5035, 0.9656], ["Ga", 0.4388, 0.7326, 0.8896], ["Ga", 0.26, 0.2362, 0.8366], ["O", 0.308, 0.3673, 0.6549], ["Ge", 0.9928, 0.3225, 0.6248], ["O", 0.8257, 0.3636, 0.9156], ["Ge", 0.5641, 0.213, 0.8407], ["Ge", 0.5291, 0.478, 0.6849], ["O", 0.3868, 0.1745, 0.8448], ["Ge", 0.5327, 0.5395, 0.9302], ["O", 0.3371, 0.1751, 0.9658], ["O", 0.6822, 0.836, 0.6128], ["O", 0.259, 0.5659, 0.6636], ["O", 0.3725, 0.0652, 0.6558], ["O", 0.5417, 0.6909, 0.9163], ["Ge", 0.6688, 0.3473, 0.9309], ["O", 0.5647, 0.0756, 0.8183], ["O", 0.9005, 0.8069, 0.6577], ["Ga", 0.8652, 0.892, 0.6902], ["Ga", 0.1945, 0.3507, 0.9033], ["Ga", 0.5513, 0.8825, 0.7071], ["O", 0.8422, 0.6606, 0.9652], ["O", 0.5763, 0.2806, 0.7387], ["O", 0.8451, 0.1878, 0.9656], ["O", 0.5073, 0.9928, 0.6132], ["O", 0.3258, 0.036, 0.7093], ["O", 0.5283, 0.6192, 0.6656], ["Ge", 0.9804, 0.271, 0.8582], ["Ge", 0.4579, 0.7115, 0.7798], ["Ga", 0.9661, 0.6918, 0.637], ["O", 0.9318, 0.8465, 0.9172], ["O", 0.3478, 0.5778, 0.866], ["O", 0.1461, 0.7899, 0.6733], ["Ge", 0.3337, 0.2124, 0.6466], ["Ge", 0.4516, 0.5641, 0.8391], ["Ga", 0.2825, 0.7348, 0.6769], ["O", 0.8406, 0.1039, 0.8691], ["O", 0.6691, 0.5738, 0.7095], ["O", 0.8421, 0.1712, 0.6103], ["O", 0.3452, 0.7572, 0.7155], ["O", 0.3945, 0.3415, 0.7064], ["O", 0.1078, 0.1181, 0.8138], ["O", 0.3667, 0.7945, 0.9192], ["O", 0.4941, 0.9905, 0.9654], ["Ge", 0.5281, 0.8767, 0.9436], ["Ge", 0.9969, 0.1733, 0.7986], ["O", 0.0763, 0.5389, 0.7356], ["O", 0.0167, 0.2033, 0.9181], ["Ge", 0.193, 0.9686, 0.6829], ["O", 0.8253, 0.6658, 0.611], ["O", 0.8517, 0.7166, 0.821], ["O", 0.1307, 0.8, 0.6146], ["O", 0.5254, 0.7019, 0.8121], ["Ge", 0.6653, 0.0411, 0.7944], ["O", 0.9895, 0.3043, 0.6603], ["Ge", 0.0269, 0.3539, 0.7369], ["Ge", 0.6472, 0.6732, 0.7368], ["Ge", 0.3982, 0.2054, 0.727], ["Ga", 0.8459, 0.8246, 0.7931], ["O", 0.6723, 0.3357, 0.9665], ["O", 0.6777, 0.1976, 0.6588], ["O", 0.0079, 0.9871, 0.9655], ["O", 0.3714, 0.3738, 0.9169], ["O", 0.1537, 0.3398, 0.6103], ["O", 0.982, 0.9517, 0.7682], ["Ge", 0.3952, 0.5536, 0.6367], ["Ge", 0.8389, 0.9016, 0.6337], ["O", 0.0069, 0.4383, 0.8695], ["O", 0.6022, 0.5751, 0.8562], ["O", 0.3287, 0.1876, 0.6113], ["O", 0.1633, 0.3291, 0.9665], ["O", 0.9654, 0.2834, 0.8215], ["O", 0.3448, 0.686, 0.9663], ["Ge", 0.6901, 0.2036, 0.7382], ["O", 0.0281, 0.5025, 0.9655], ["O", 0.8567, 0.2944, 0.7215], ["O", 0.9898, 0.0004, 0.6118], ["O", 0.658, 0.3293, 0.6112], ["O", 0.038, 0.931, 0.7097], ["O", 0.6987, 0.8356, 0.7148], ["O", 0.3508, 0.6577, 0.6136], ["O", 0.7441, 0.6886, 0.7659], ["Ge", 0.7513, 0.5663, 0.8429], ["O", 0.1677, 0.0993, 0.6654], ["O", 0.0427, 0.2672, 0.7666], ["O", 0.5427, 0.3574, 0.6599], ["O", 0.5477, 0.8814, 0.8658], ["O", 0.6828, 0.3907, 0.8279], ["O", 0.1453, 0.8089, 0.963], ["O", 0.4865, 0.5003, 0.6121], ["Ga", 0.0144, 0.0366, 0.9282], ["O", 0.6475, 0.841, 0.9645], ["Ge", 0.9836, 0.7632, 0.9419], ["Ge", 0.9358, 0.5122, 0.8934], ["Ga", 0.1599, 0.372, 0.6777], ["O", 0.6555, 0.0072, 0.9185], ["O", 0.8637, 0.5905, 0.8715], ["Ge", 0.6638, 0.0435, 0.8825], ["O", 0.15, 0.4799, 0.9196], ["O", 0.8153, 0.0056, 0.7998], ["O", 0.4727, 0.6256, 0.7485], ["O", 0.8584, 0.5194, 0.6579], ["O", 0.6395, 0.1897, 0.8715], ["O", 0.6696, 0.5054, 0.9194], ["O", 0.3515, 0.4113, 0.819], ["Ga", 0.1954, 0.6474, 0.9411], ["Ge", 0.2187, 0.7049, 0.7452], ["O", 0.7409, 0.1929, 0.7725], ["Ge", 0.1142, 0.9619, 0.7466], ["Ge", 0.5219, 0.0401, 0.6482], ["O", 0.1379, 0.328, 0.7139], ["O", 0.1945, 0.0862, 0.9121], ["O", 0.5619, 0.8966, 0.7712], ["O", 0.1505, 0.2768, 0.8658]]}, "definitions": "The barrier for holes is the channel's valence edge less the insulator's, and that for electrons is the insulator's conduction edge less the channel's. By our own rule, the glass's valence edge passes over one filled level for every 20 anions, which in oxides usually puts it 0.2 to 0.7 eV under the highest, and with nitrogen can put it further. Its conduction edge passes over up to as many empty levels that are spread over fewer than ten atoms.", "run_times": ["r²SCAN and HSE06 on the channel's crystal (8 atoms): 8 s on 16 vCPUs (Intel Xeon).", "melt, quench and vibrations of the glass with PET-MAD, 6 runs (114 atoms): 1,743 to 1,894 s each on 4 vCPUs (AMD EPYC).", "r²SCAN relaxation of the glass in the DFT code, 6 runs (114 atoms): 150 to 1,273 s each on 16 vCPUs (Intel Xeon).", "levels of the glass in the DFT code, once with HSE06 and twice with dielectric-dependent PBE0, 6 runs (114 atoms): 797 to 2,028 s each on 16 vCPUs (AMD EPYC, Intel Xeon).", "melt and quench of the insulator on the channel with PET-MAD, 10 runs (294 atoms): 966 to 7,443 s each on 16 vCPUs (AMD EPYC, Intel Xeon).", "r²SCAN relaxation of the stack in the DFT code, 10 runs (390 atoms): 240 to 1,177 s each on 16 vCPUs (Intel Xeon)."]}